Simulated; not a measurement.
{"formula": "Y3In5O12", "space_group": "Ia-3d", "property": "relaxed structure and formation energy", "method": {"name": "r²SCAN", "program": "dft", "known_error": "On oxides and halides in our tests, it missed measured formation enthalpies by 0.07 eV per atom and volumes by 1% on average. Its competing phases and elements may have used any of our builds. Put on one zero, their energies agreed within 0.13 meV per atom in nine of ten, but about one magnetic run in fifty ended in another state."}, "notes": ["A learned potential took the relaxation's first steps, and DFT finished it. No distortion of lower symmetry was looked for, except any that an order of spins or orbitals brings, so the crystal may be unstable against one.", "The hull is built from a list of measured and predicted phases of these elements, in the same method. Most of those were relaxed by a learned potential and then loosely by DFT, which in a few left the potential's cell as it was.", "In our tests the cohesive energies of 22 transition metals missed by 0.4 eV per atom on average, and a compound carries its elements' errors in proportion.", "A label such as In1 counts that element's sites, in the structure's order.", "The formation energy is relative to hcp Y (ferromagnetic in r²SCAN, unlike the real metal; the moments lower that metal by about 40 meV per Y atom), tetragonal In and O₂ molecules.", "Our list of phases has no other structure of this formula, so none was compared.", "The gap of an oxide of Zn, Cd, In or tetravalent Sn in r²SCAN is often half the real one."], "values": {"formation_energy_eV_per_atom": -2.503, "energy_above_hull_meV_per_atom": 105, "cohesive_energy_eV_per_atom": 5.43, "band_gap_eV": 2.5, "gap_is_direct": true, "least_direct_gap_eV": 2.5, "density_g_per_cm3": 6.24, "volume_Å3_per_atom": 13.74, "magnetic_order": "none", "dimensions_of_bonding": 3, "is_polar": false, "nearest_neighbours_Å": {"In–O": 2.03, "Y–O": 2.43}, "neighbours": {"Y": "8 O (4 at 2.43 and 4 at 2.46 Å)", "In1": "6 O at 2.17 Å [InO₆ octahedron, angles 79 to 101°]", "In2": "4 O at 2.03 Å [InO₄ tetrahedron, angles 96 to 116°]", "O": "2 In at 2.03 and 2.17 Å (120° apart) and 2 Y at 2.43 and 2.46 Å"}, "shortest_distances_of_other_pairs_Å": {"Y–In": 3.25, "In–In": 3.63, "Y–Y": 3.98}, "lowest_mixture_of_other_formulas": [{"formula": "In2O3", "space_group": "Ia-3", "share_of_atoms": 0.625, "formation_energy_eV_per_atom": -1.851, "structure_is_from": "the Materials Project"}, {"formula": "Y2O3", "space_group": "Ia-3", "share_of_atoms": 0.375, "formation_energy_eV_per_atom": -3.871, "structure_is_from": "the Materials Project"}], "energy_above_that_mixture_meV_per_atom": 105}, "structure": {"cell": {"a": 13.002}, "sites": [["Y", "24c", 0.125, 0, 0.25], ["In", "16a", 0, 0, 0], ["In", "24d", 0.375, 0, 0.25], ["O", "96h", 0.0208, 0.064, 0.6525]], "relaxed_in": "r²SCAN", "before_relaxation": {"source": "a calculated one from the Alexandria database", "space_group": "Ia-3d", "cell": {"a": 13.155}, "sites": [["Y", "24c", 0.125, 0, 0.25], ["In", "16a", 0, 0, 0], ["In", "24d", 0.375, 0, 0.25], ["O", "96h", 0.0201, 0.0639, 0.6528]]}}, "notes_on_the_results": {"notes": ["Through its 8 O, Y shares edges with 4 Y and 6 In, and corners with 4 In. Through its 6 O, In1 shares edges with 6 Y, and corners with 6 In (In–O–In 120°). Through its 4 O, In2 shares edges with 2 Y, and corners with 4 Y and 4 In (In–O–In 120°).", "No moments survive from a start with parallel spins.", "The band gap is direct, at Γ."]}, "run_times": {"relaxation_and_ground_state": ["The learned potential PET-MAD, first guess at the structure, which DFT may not use (80 atoms): 14 s on 4 vCPUs (Intel Xeon).", "r²SCAN single point, 2 runs (80 atoms): 15 s (32 k-points) and 19 s (2×2×2 k-mesh, spin-polarised) on 16 vCPUs (Intel Xeon).", "r²SCAN relaxation (80 atoms, 2×2×2 k-mesh, 5 steps): 19 s on 16 vCPUs (Intel Xeon).", "r²SCAN single point with band energies, 2 runs (80 atoms, 2×2×2 k-mesh): 6 s (bands at 2 k-points) and 10 s (bands at 8 k-points) on 16 vCPUs (AMD EPYC).", "Together these used 19 vCPU-minutes."]}}